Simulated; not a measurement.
{"formula": "CaLaMnFeO6", "space_group": "Pc", "property": "band gap", "method": {"name": "HSE06, without phonons or spin–orbit coupling", "program": "dft", "known_error": "In our tests on 44 magnetic insulators of 3d metals, HSE06 missed the measured gap, mostly an edge of absorption, by 0.7 eV on average, and was usually too wide."}, "notes": ["The least direct gap is taken within one spin.", "Excitations within a partly filled d shell can absorb light far below this gap.", "Coordinates of k are in the reciprocal axes of the conventional cell.", "The remaining notes are on the crystal's structure and ground state.", "r²SCAN+U can choose the wrong magnetic order, or give one to a crystal that really has none."], "caution": "The crystal's structure or ground state is in some doubt; see the notes after the results.", "values": {"band_gap_eV": 2.61, "gap_type": "between opposite spins", "valence_top_at": "zone-boundary point k = (0.5, 0, 0)", "conduction_bottom_at": "Γ", "least_direct_gap_eV": 3.29, "least_direct_gap_at": "Γ", "sizes_of_the_largest_moments_within_atomic_spheres_μB": {"Fe": 3.97, "Mn": 2.76}}, "structure": {"cell": {"a": 5.427, "b": 5.438, "c": 9.385, "beta": 125.24}, "sites": [["Ca", "2a", 0, 0.2145, 0], ["La", "2a", 0.4877, 0.273, 0.4997], ["Mn", "2a", 0.2423, 0.2502, 0.7503], ["Fe", "2a", 0.7414, 0.2509, 0.2491], ["O", "2a", 0.0023, 0.4616, 0.7877], ["O", "2a", 0.0575, 0.0228, 0.2826], ["O", "2a", 0.4146, 0.472, 0.2118], ["O", "2a", 0.4812, 0.0319, 0.7174], ["O", "2a", 0.5588, 0.2595, 0.9944], ["O", "2a", 0.9363, 0.2359, 0.5051]], "relaxed_in": "r²SCAN+U (U = 1.7 eV on Mn and 2.5 eV on Fe)", "starting_structure": "a calculated one from the Materials Project"}, "ground_state": {"method": "r²SCAN+U", "program": "dft", "energy_above_hull_meV_per_atom": 0, "band_gap_eV": 1.83, "magnetic_order": "ferromagnetic"}, "notes_on_the_results": {"notes": ["The valence top is in the majority spin, and the conduction bottom in the other.", "The remaining notes are on the crystal's structure and ground state.", "The gap depends on the magnetic order: on the k-points of the final runs in r²SCAN+U, an order with opposed spins at +18.5 meV per Mn or Fe atom has a gap about 0.4 eV wider than the given order's."]}, "run_times": {"this_property": ["HSE06 single point with band energies (20 atoms, 36 k-points, bands at 11 k-points, spin-polarised): 2.2 min on 16 vCPUs (AMD EPYC)."]}}